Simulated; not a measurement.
{"formula": "ScZr6Co2", "space_group": "Immm", "property": "Bader charges", "method": {"name": "r²SCAN, with Bader's analysis of the density", "program": "our DFT code", "known_error": "In our tests on over 100 crystals, our DFT code's and VASP's mean charges of an element differed by 0.01 e in the median, and by about 0.3 e at most, in perchlorates, where our DFT code's match a calculation with all the electrons."}, "notes": ["Sites are numbered by element in the order of the structure's list, and are given only where an element's atoms differ by 0.05 e or more.", "A Bader charge is not an oxidation state: in a salt it's usually smaller, and in an alloy it also counts how the atoms share the space.", "Our own script averages the atoms' charges, and gives any maximum of the density on a bond between two like atoms of a non-metal or metalloid to those atoms.", "Electrons between the atoms, as in an electride, count as an atom's unless the density has a maximum there.", "The remaining notes are on the crystal's structure and ground state.", "r²SCAN puts the magnetic metals Cr, Fe and Co too low in energy beside many of their compounds, so one that has been made can seem unstable, most of all where that element is among its competing phases."], "structure": {"cell": {"a": 8.048, "b": 9.477, "c": 9.601}, "sites": [["Sc", "2a", 0, 0, 0], ["Sc", "2c", 0.5, 0.5, 0], ["Zr", "8l", 0, 0.2196, 0.2209], ["Zr", "8m", 0.2979, 0, 0.3079], ["Zr", "8n", 0.3074, 0.1989, 0], ["Co", "4g", 0, 0.3594, 0], ["Co", "4j", 0.5, 0, 0.1232]], "relaxed_in": "r²SCAN", "starting_structure": "a calculated one from the Alexandria database"}, "values": {"mean_charges_e": {"Sc": 0.95, "Zr": 0.46, "Co": -1.85}, "charges_of_unlike_sites_e": {"Zr1": 0.17, "Zr2": 0.66, "Zr3": 0.54, "Co1": -1.91, "Co2": -1.79}, "mean_basin_volumes_Å3": {"Sc": 14.8, "Zr": 21.3, "Co": 20.2}}, "ground_state": {"method": "r²SCAN", "program": "our DFT code", "energy_above_hull_meV_per_atom": 127, "magnetic_order": "none"}, "run_times": {"this_property": ["Our DFT code, r²SCAN single point with Bader charges (18 atoms, 256 k-points): 46 s on 16 vCPUs (Intel Xeon)."]}}